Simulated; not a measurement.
{"fragment": "CO", "formula": "CO", "face": "β-Mo₂N(001)", "about": "Part of a network of reactions for the thermal atomic layer deposition of Mo2N on itself. The slab was cut from the crystal at rev-vdW-DF2's lattice (a = 4.244, c = 7.987 Å), and is 10.3 Å thick, with its lowest 67% of atoms held and Mo and N outermost. In rev-vdW-DF2 it had the lowest surface energy of 12 endings with the film's own formula, of 8 low-index faces that aren't polar, each in its smallest cell. In rev-vdW-DF2's tests of this slab with Cl, CO and an adatom, a finer k-mesh than the energies' moved an energy of adsorption by up to 0.03 eV (1.3%), a wider cell (where the site was the same) by 0.01 eV (0.4%), and more held layers by 0.01 eV (0.6%), where the percentages are of those energies' mean size. In rev-vdW-DF2 3.5% of the bulk crystal's phonon modes are imaginary, down to 125i cm⁻¹, so it may distort, though this slab didn't. By that functional's static energies this ending would take up more N wherever the film is stable, so a lone fragment here binds to a face that would probably be partly covered. Vibrations are taken on a rigid slab, so by the reduced mass the stretch of a bond to one of its N, other than H's, can be a quarter or more too low. The film is taken to be this form of the crystal, though it may grow in another, or be amorphous.", "method": "Plane-wave PAW DFT. rev-vdW-DF2 made the structures and vibrations, from starts that learned potentials proposed, and r²SCAN+rVV10, optB88-vdW and RPBE are single points on those structures. optB88-vdW is close kin to rev-vdW-DF2, so their agreement shows little, and RPBE has no dispersion, so it binds large fragments too weakly. A star marks what is adsorbed. Each fragment is alone in its cell on a clean face, where a film that grows is crowded and rough. Energies are electronic, with no zero-point energy unless they say so. The slab is Mo72N36, with its lowest 72 atoms held, in a cell of 1.08 nm² by 25 Å, with a dipole correction. Its k-mesh is 2×2 shifted for structures and 3×3 shifted for energies, which are extrapolated from a Gaussian smearing of 0.2 eV. Each energy had a search for lower electronic states. rev-vdW-DF2's also tested for a magnet, and the other methods have spin only where it found one. Free molecules and solids were relaxed in rev-vdW-DF2 too, in cells and meshes of their own, and each method has one cutoff for them and the slab. Atoms count as bonded within 1.22 times the sum of their covalent radii plus 0.1 Å, and hollows of different stacking aren't told apart. Wavenumbers are with the slab held still, so by the reduced mass the stretch of a bond to one of its atoms is too low, by up to about half where that atom is much the lighter.", "search": "The learned potential PET-MAD relaxed 40 starts, which were made by docking it at random sites. It then tried 16 changes to the lowest. Another learned potential relaxed 48 more starts. DFT relaxed 5 of the proposed structures.", "known_errors": ["Against 9 binding energies of H, O and small molecules on Ru, Rh and Ir, derived from measurements, the mean absolute error was 0.33 eV (29% of the mean size) in rev-vdW-DF2, 0.49 (43%) in r²SCAN+rVV10, 0.33 (29%) in optB88-vdW and 0.29 (25%) in RPBE. In rev-vdW-DF2, all of them were too strong. RPBE's error is mostly that of NH₃ and two alkanes, which it binds too weakly or not at all. In rev-vdW-DF2, 7 differences between them of over 0.2 eV (0.61 on average) were 25% off, and 100% had the right sign. So rev-vdW-DF2 missed our pass mark (0.2 eV and 25%, with differences under 50% off and 85% right in sign). Trends between faces are barely tested. No measured case had a halogen, a precursor or a large ligand, or was on Mo or a compound.", "A random 75 early fragments were searched again, about three times as hard and from another seed. In rev-vdW-DF2 that found a state over 0.1 eV lower (3% of a mean formation energy) in 6 of them, by at most 0.8 eV. The larger ones among them had had about 50 to 65 starts on PET-MAD, where later ones have 112."], "adsorption_energy_eV": {"reaction": "CO(g) → CO*", "rev-vdW-DF2": -2.04, "r²SCAN+rVV10": -2.15, "optB88-vdW": -1.93, "RPBE": -1.38, "range": "0.77 eV, 41% of their mean size (0.22 eV without RPBE)", "signs": "agree"}, "formation_energy_eV": {"reaction": "CH4(g) + H2O(g) → CO* + 3 H2(g)", "rev-vdW-DF2": 0.72, "r²SCAN+rVV10": 0.92, "optB88-vdW": 0.7, "RPBE": 1.34, "range": "0.64 eV, 70% of their mean size (0.22 eV without RPBE)", "signs": "agree"}, "desorption": {"about": "Whole, by detailed balance with an ideal gas, assuming that every collision sticks with no barrier, on 15 sites a nm². It may react sooner. The adsorbate's atoms vibrate harmonically on a rigid slab, with imaginary modes and those under 50 cm⁻¹ raised to that, which understates the entropy of what is loosely bound.", "°C": [200, 300, 400], "rev-vdW-DF2_zero_point_change_on_adsorbing_eV": 0.04, "free_energy_of_adsorption_at_10_Pa_eV": {"rev-vdW-DF2": [-0.86, -0.61, -0.37], "r²SCAN+rVV10": [-0.97, -0.73, -0.49], "optB88-vdW": [-0.75, -0.51, -0.27], "RPBE": [-0.2, 0.04, 0.28]}, "log10_rate_constant_per_s": {"rev-vdW-DF2": [-4.9, -1.2, 1.3], "r²SCAN+rVV10": [-6.2, -2.3, 0.4], "optB88-vdW": [-3.8, -0.3, 2.1], "RPBE": [2.0, 4.5, 6.2], "range": [8.2, 6.8, 5.8], "range_without_RPBE": [2.4, 2.0, 1.7]}}, "in_rev-vdW-DF2": {"bonded": "C to 4 Mo; O to 1 Mo", "bonds_to_the_slab_Å": {"C1–Mo(s)": [2.18, 2.25, 2.25, 2.28], "O2–Mo(s)": [2.35]}, "own_bonds_Å": {"C1–O2": 1.28}, "bader_charge_e": -1.09, "bader_charges_e": {"C1": -0.03, "O2": -1.06}, "work_function_eV": {"clean": 4.15, "with_it": 4.5}, "d_band_centre_of_the_bonded_atoms_when_clean_eV": -0.3, "largest_move_of_a_slab_atom_Å": 0.19, "wavenumbers_cm-1": "152 165 274 415 478 1281", "poses_and_their_eV_above_it_on_the_structures_mesh": [["C to 4 Mo; O to 1 Mo", 0.0], ["C to 1 Mo", 0.29]], "structure_Å": "C1 0.00 0.00 0.74; O2 -0.54 -0.53 1.78; Mo(s) -1.38 -1.37 -0.25; Mo(s) 1.46 1.45 -0.23; Mo(s) -1.33 1.51 -0.26; Mo(s) 1.50 -1.34 -0.26"}, "run_times": ["a search for a fragment's poses with the learned potential PET-MAD (110 atoms): 181 s on 16 vCPUs (AMD EPYC).", "relaxations with a learned potential, and not DFT (110 atoms): 7 s on one shared H100.", "rev-vdW-DF2 relaxation of a slab, 6 runs (108 to 110 atoms): 56 to 527 s each on 16 vCPUs (AMD EPYC, Intel Xeon).", "rev-vdW-DF2 single point on a slab, with a search for lower electronic states, 3 runs (108 to 110 atoms): 35 to 473 s each on 16 vCPUs (AMD EPYC, Intel Xeon).", "r²SCAN+rVV10 single point on a slab, with a search for lower electronic states, 2 runs (108 to 110 atoms): 332 to 470 s each on 16 vCPUs (Intel Xeon).", "optB88-vdW single point on a slab, with a search for lower electronic states, 2 runs (108 to 110 atoms): 81 to 247 s each on 16 vCPUs (Intel Xeon).", "RPBE single point on a slab, with a search for lower electronic states, 2 runs (108 to 110 atoms): 127 to 180 s each on 16 vCPUs (Intel Xeon).", "rev-vdW-DF2 force constants of an adsorbate by finite differences in the DFT code (110 atoms): 430 s on 16 vCPUs (Intel Xeon)."]}